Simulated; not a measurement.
{"formula": "Sr2In2Bi2P", "space_group": "C2/m", "property": "optical response and colour of a metal", "method": {"name": "r²SCAN+rVV10", "program": "dft", "known_error": "In our tests on 21 metals, its reflectance near 633 nm missed the measured one by 4 percentage points in the median, but by 19 to 28 in copper, TiN and AuAl₂, and in an earlier test by 38 in VN."}, "notes": ["The spectrum is that of independent particles, without local fields or spin–orbit coupling. The free electrons' damping isn't calculated, but taken as 0.1 eV. The transitions between bands are smeared by 0.1 eV, and their lifetimes, which would smooth peaks and dips, are left out.", "The lowest plasmon is taken as the first energy at which ε₁ rises through zero with an ε₂ under 2, or under 5 if that zero is sharp. The strongest peak of energy loss can lie far higher. Over 8 eV ε₁ often grazes zero, so the plasmon can be many eV wide, and another zero could have counted. Its energy hasn't been tested against measurement."], "values": {"unscreened_plasma_energy_of_free_electrons_eV": 4.39, "least_unscreened_plasma_energy_over_polarisations_eV": 1.09, "polarisation_of_plasmon_and_onset": "in the direction in which the crystal conducts best", "lowest_plasmon_eV": 11.8, "interband_onset_eV": null, "reflectance_percent": {"450 nm": 49, "550 nm": 49, "633 nm": 53, "650 nm": 54}, "permittivity_at_633_nm": {"ε1": 1.0, "ε2": 12}, "interband_ε2": {"0.5 eV": 35, "0.75 eV": 16, "1 eV": 14, "1.25 eV": 16, "1.5 eV": 14, "2 eV": 11, "3 eV": 11, "5 eV": 5.7}, "colour_CIELAB": {"L*": 76, "a*": 3, "b*": 1, "C*": 3}, "sunlight_absorbed_by_an_opaque_piece_percent": 43, "daylight_through_a_10_nm_film_percent": 32, "width_of_hyperbolic_range_eV": 0.8, "absorption_of_a_small_sphere_in_water_um2_per_um3": {"400 to 700 nm": 19, "700 to 1350 nm": 4.8}, "mean_interband_ε2_from_800_to_2500_nm": 17}, "structure": {"cell": {"a": 12.749, "b": 4.268, "c": 8.467, "beta": 111.81}, "sites": [["Sr", "4i", 0.4901, 0, 0.7428], ["In", "4i", 0.2177, 0, 0.1033], ["Bi", "4i", 0.2014, 0, 0.6062], ["P", "2a", 0, 0, 0]], "relaxed_in": "r²SCAN+rVV10", "starting_structure": "a calculated one from the Alexandria database"}, "ground_state": {"method": "r²SCAN+rVV10", "program": "dft", "energy_above_hull_meV_per_atom": 85, "magnetic_order": "none"}, "notes_on_the_results": {"notes": ["A reflectance is a flat surface's at normal incidence, and the colour is that of its mirror reflection in daylight. They and ε are means over polarisations. The film is free-standing, and the sunlight is AM1.5G. The sphere is far smaller than the wavelength, and a value for a range is a mean over photon energy.", "The crystal is so anisotropic that the film is calculated from the whole tensor of ε, and not from its mean. The film's value is the daylight that passes through flat grains which are much wider than the wavelength, averaged over all their orientations, for unpolarised light that falls face on. A single crystal 10 nm thick would pass 28 to 37%, depending on its orientation. A film whose grains are far smaller than its thickness would pass 33%, by Bruggeman's effective medium. We haven't tested either model of the grains against a measured film, and grains of a size between them can give a value outside both.", "The free electrons' plasma energy is 4.39 eV (5.5 along b, 5.1 along c and 1.1 perpendicular to the bc plane). The plasmon is given for light polarised in the direction in which the crystal conducts best. With the transitions between bands, the lowest plasmon lies at 11.80 eV, where that polarisation's ε₁ rises through zero and ε₂, with the free electrons' part, is 0.45.", "For light polarised in the direction in which the crystal conducts best, the ε₂ of the transitions between bands is already over 1 at 0.3 eV, the lowest energy that is looked at, so no onset is given. A clear window, in which it stays under 1 just above the plasmon, is looked for only where the plasmon lies under 5 eV.", "At 633 nm, by axis, ε is −8.5 + 11i along b, −4.5 + 13i at 3° from c and 16 + 11i nearly perpendicular to the bc plane. Depending on the polarisation, the reflectance runs from 41 to 64%, a contrast of 23 points.", "The absorption of a small sphere of it in water has no strong, clear peak between 0.5 and 5 eV, but rises to 85 μm² per μm³ by 5 eV. The sphere's plasmon needs ε₁ near −3.5 and a small ε₂.", "From 0.33 eV to 1.13 eV the crystal is hyperbolic: ε₁ is negative for one polarisation and positive for another, and in both larger in size than ε₂. The loss matters least at 0.76 eV, where ε is −65 + 24i along b and 15 + 2.1i perpendicular to the bc plane. Its lower end is set by the positive ε₁, and just beyond it ε is 5.7 + 6.0i perpendicular to the bc plane. Its upper end is set by the negative ε₁, and just beyond it ε is −17 + 18i along b."]}, "run_times": {"this_property": ["r²SCAN+rVV10 single point with independent-particle optics (7 atoms, 288 k-points, 110 bands, k·p interpolation between the k-points): 28 s on 16 vCPUs (AMD EPYC)."]}}